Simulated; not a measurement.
{"material": "amorphous Ge₂₁P₉Se₇₀", "nominal_atomic_percent": {"Ge": 21.0, "P": 9.0, "Se": 70.0}, "how_its_cells_were_made": "A learned potential (a NEP) cooled 6 melts of about 100 atoms (starting temperature 1200 K) at 0.7 K/ps, under 0.3 GPa, and another, PET-MAD, annealed them. VASP, in r²SCAN+rVV10 without spin, then relaxed each glass's atoms and volume at 0 K. The melts were cooled under a load, which was chosen to bring six trial glasses near their measured densities. So fast a quench leaves more disorder than a real glass has, and the composition may really crystallise or unmix.", "cell": "Number 2 of 6. One cell's values scatter about the glass's.", "atoms_in_the_cell": {"Ge": 21, "P": 10, "Se": 71}, "structure": {"method": "A learned potential's quench, last relaxed in r²SCAN+rVV10 by our DFT code.", "cubic_cell_side_angstrom": 14.541, "positions_angstrom": {"Ge": [[4.07, 10.1, 8.75], [4.86, 6.7, 9.27], [4.33, 9.03, 14.44], [3.43, 13.47, 8.77], [11.0, 8.51, 1.27], [12.24, 3.06, 1.06], [14.28, 4.44, 8.14], [7.5, 8.38, 0.96], [4.22, 0.18, 3.36], [11.32, 0.42, 13.03], [4.11, 0.2, 11.36], [10.76, 11.85, 11.1], [0.82, 11.6, 7.45], [8.4, 2.15, 12.03], [9.79, 4.18, 3.95], [13.72, 5.85, 10.83], [4.1, 3.49, 4.87], [11.17, 8.48, 10.17], [6.19, 4.48, 10.8], [7.11, 1.99, 3.3], [13.66, 6.2, 14.4]], "P": [[3.78, 12.45, 0.67], [9.16, 7.9, 3.96], [12.48, 13.96, 3.49], [14.19, 2.04, 13.2], [7.66, 13.32, 5.13], [13.01, 14.1, 6.68], [1.27, 8.72, 5.86], [4.95, 5.83, 1.73], [12.12, 2.68, 5.89], [14.25, 7.65, 2.81]], "Se": [[12.01, 4.33, 3.09], [10.63, 1.82, 11.26], [8.4, 12.45, 8.38], [2.69, 1.62, 4.44], [7.16, 6.16, 9.45], [11.45, 12.96, 5.64], [7.16, 2.46, 10.04], [4.58, 10.53, 1.73], [5.37, 1.51, 1.78], [7.12, 0.69, 13.44], [8.63, 4.24, 13.13], [8.54, 0.09, 3.53], [10.2, 10.64, 0.69], [11.42, 6.37, 11.23], [4.98, 9.14, 6.8], [9.9, 13.05, 12.96], [2.36, 13.17, 10.88], [2.91, 10.13, 12.84], [1.25, 2.92, 7.07], [3.87, 4.87, 10.41], [11.89, 4.68, 13.89], [12.98, 11.23, 11.71], [3.32, 6.97, 0.52], [0.17, 6.99, 4.96], [13.9, 13.17, 8.54], [4.17, 1.12, 9.11], [0.33, 6.63, 8.88], [9.48, 9.83, 11.14], [8.28, 3.7, 2.18], [12.29, 4.73, 6.89], [3.35, 4.03, 7.1], [2.54, 12.98, 6.63], [13.62, 14.41, 12.75], [1.85, 11.66, 14.28], [5.44, 13.07, 4.61], [9.35, 6.96, 0.51], [14.37, 0.07, 5.07], [7.74, 14.37, 7.2], [6.14, 7.5, 2.73], [8.17, 10.51, 1.85], [4.03, 6.97, 7.05], [11.39, 8.22, 3.59], [5.35, 12.06, 8.98], [9.82, 2.64, 5.77], [6.3, 2.72, 5.42], [8.69, 9.4, 5.65], [10.72, 12.76, 8.89], [6.32, 4.67, 13.15], [10.82, 7.62, 8.02], [0.38, 5.67, 1.8], [10.73, 9.59, 6.74], [10.68, 1.29, 0.64], [13.69, 3.53, 10.26], [3.64, 5.49, 3.62], [3.57, 1.63, 13.17], [1.09, 9.4, 2.48], [4.55, 8.66, 10.56], [1.6, 2.51, 12.17], [14.49, 2.21, 0.91], [6.43, 8.64, 13.41], [12.91, 8.45, 14.41], [2.55, 13.37, 2.36], [6.24, 13.72, 11.87], [2.7, 9.26, 4.2], [0.66, 6.34, 12.61], [14.22, 10.39, 5.78], [13.22, 9.65, 9.99], [1.72, 10.15, 9.1], [12.25, 1.39, 7.8], [13.21, 12.45, 2.28], [9.22, 6.05, 5.31]]}}, "density": {"method": "The volume that VASP's r²SCAN+rVV10 gave after the learned potential's quench.", "known_error": "It was about 4% under the measured density in 32 chalcogenide glasses and films.", "g_per_cm3": 4.02}, "thermal_conductivity": {"method": "Calculated by the harmonic theory of Allen and Feldman, in r²SCAN+rVV10 without spin, by our plane-wave PAW DFT code. That relaxed the cell's atoms again at its volume, to 0.003 eV/Å, and found its force constants by perturbation theory, at 300 eV and Γ. They were interpolated to 4×4×4 wavevectors, with the long-ranged forces of the Born charges. A mode's diffusivity sums its couplings to the others by the heat flux, and we gave that sum's delta function a Gaussian's standard deviation of 0.41 meV, which is four spacings of the lower half of the modes. The modes have Bose–Einstein statistics, and the structure is frozen at every temperature. Anharmonicity, the long free paths of sound waves, any electrons' heat and a film's interfaces are left out.", "known_error": "It usually reads low, and it failed its check on changes. For about 35 chalcogenide glasses and films at room temperature, it gave a median of about 0.75 of the measured value, and 0.6 to 1.15 for eight in ten. Most bulk selenides read about 0.7, as did Ge₂Sb₂Te₅, the best-measured film, while one laboratory's films and two Te-rich glasses mostly read high. It followed the changes among bulk Ge–Ga–Se glasses, but among like tellurides it did worse than assuming none. Other temperatures are unchecked, and many such glasses soften or crystallise below 600 K.", "at_300_k_w_per_m_k": 0.148, "along_x_y_and_z_at_300_k_w_per_m_k": [0.134, 0.174, 0.137], "by_temperature_w_per_m_k": {"100 K": 0.131, "150 K": 0.14, "200 K": 0.145, "250 K": 0.147, "300 K": 0.148, "400 K": 0.15, "500 K": 0.15, "600 K": 0.151}}, "dielectric_response": {"method": "Perturbation theory in r²SCAN+rVV10 by our DFT code, on one shifted k-point, with the ions' part from the harmonic modes at Γ. One soft mode can dominate that part in a cell.", "known_error": "These weren't checked against measurements, and defect levels in a quenched cell's gap can inflate them. In 99 chalcogenide cells the electronic constant was a median 6% above that of a method in VASP, and the static one 9%.", "electronic_dielectric_constant": 6.34, "static_dielectric_constant": 7.96, "mean_born_charges_e": {"Ge": 2.41, "P": 1.34, "Se": -0.9}}, "run_times": ["r²SCAN+rVV10 relaxation, perturbation theory with a field and Allen–Feldman sums in our DFT code (102 atoms): 1,120 s on 16 vCPUs (AMD EPYC)."]}